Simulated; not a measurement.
{"material": "amorphous SiO₂/largely crystalline HfO₂ with an oxide layer of 50% Ge and 50% Pm", "family": "dipole layers between amorphous silica and largely crystalline hafnia", "design": {"dopant": "Pm", "codopant": "Ge", "share": 50}, "added_cations_1e14_per_cm2": {"Ge": 3.63, "Pm": 3.63}, "method": "Learned potentials made this structure. NEP89 quenched the two films, and PET-MAD relaxed them, and then, with every mass set to 25 u, melted the middle of the stack at 5000 K, held it at 3200 K for 4.5 ps, cooled it to 1400 K in 9 ps and then to 100 K, and relaxed it. r²SCAN in our DFT code at 500 eV (PAW, Γ point, dipole correction) then relaxed it for up to 12 steps, towards 0.12 eV/Å. Atoms tagged 0 stayed where the potentials put them, and those tagged 2 moved as one body. The undoped stacks' and crystalline oxides' values were calculated beforehand in our DFT code, with the same PAW files. A threshold shift is the vacuum step of a blank, which is the same stack with a layer of HfO₂, less this stack's. The learned potential is poor for open 4f shells, so it melted La in place of Pm, and only the DFT relaxation tells the two apart. There Pm is trivalent, with its 4f electrons held in the core, so their levels are left out of the gap.", "check_against_measurements": "This method missed its check: for six elements, differences between mean shifts were 0.32 V off, where 0.25 was allowed and predicting no change gives 0.44. That supports a large change's direction, and not its size. The other quantities are unchecked. No measured shift was compared for Ge. No measured shift was compared for Pm.", "limits": "There is no silicon channel, gate metal or fixed charge, and the layer was put at the interface by hand. The potentials have no explicit long-range electrostatics. PET-MAD's energies favour large dipoles more than r²SCAN's do, so it probably exaggerates differences between layers. The slab's free faces can set its gap. The melt's height is fixed by an assumed volume for each oxide, which the added thickness mostly repeats.", "note": "This is one small glass. Its step scatters from glass to glass by 0.6 to 1.2 V, depending on the layer, so only the mean of many is a prediction. A state's shares are as our DFT code divides it among the atoms, and another division would give other shares.", "caution": "Some of these results are doubtful; see the notes after them.", "zero_of_the_shifts": "The blank only adds HfO₂ to HfO₂, which should shift nothing, yet its vacuum step lies 0.26 ± 0.05 V from that of the stack with no layer, for an unknown cause. So the zero of these shifts is unsure by about that much, and those from the blank were mostly more negative than the measured ones. This layer's mean shift is negative from the blank and positive from the stack with no layer, so the calculation doesn't show which way it moves a threshold.", "threshold_shift_of_all_cells_V": {"mean": -0.233, "standard_error": 0.072, "cells": 126, "mean_from_the_stack_with_no_layer": 0.036}, "r2SCAN": {"vacuum_step_hafnia_less_silica_eV": -2.695, "slab_gap_eV": 3.356, "highest_filled_state_shares": {"O": 0.94, "Si": 0.02, "Hf": 0.03, "Pm": 0.01, "Ge": 0.0}, "lowest_empty_state_shares": {"O": 0.42, "Si": 0.0, "Hf": 0.58, "Pm": 0.0, "Ge": 0.0}, "threshold_shift_V": 1.605, "largest_force_left_eV_per_angstrom": 0.117, "dopants": {"Ge": {"effective_coordination_number": 4.25, "oxygen_bond_angstrom": 1.786, "share_of_its_oxygens_on_Si": 0.12, "share_of_its_oxygens_on_Hf": 0.82}, "Pm": {"effective_coordination_number": 5.48, "oxygen_bond_angstrom": 2.376, "share_of_its_oxygens_on_Si": 0.56, "share_of_its_oxygens_on_Hf": 0.56}}, "Si_O_Si_bridges": 43, "oxygens_on_one_Si": 11, "O_O_bonds": 0}, "structure_from_the_learned_potentials": {"cell_angstrom": [10.5, 10.5, 29.0], "elements": "O O O Si O O Si Si O O O O O O Si O O Si Si O O O Si O O Si Si Si Si O O O Si Si O O O O O O O O O Si O Si O O O O O O Si Si Si O Si O Si O Si O O Si O Si Si O O O O O O O Hf Hf O O O Hf O O O Hf O Hf Hf O O O O Hf O Hf O O Hf O Hf O Hf O O Hf O Hf O O O O O O Hf O O O O Hf Hf Hf O O O O O Hf O Hf O O O Hf Hf Hf O O Hf O Hf O O O O O Pm O O O O O Ge O O O O O Pm O Ge Pm Ge Ge O O Pm O", "tags": "0101010001001100011110011111000000101000011100110011001110000000111100112121111221111222211111112111122221221222211122112221111212112112212211211111111111111111111111", "positions_angstrom": [[1.491, 1.993, 8.631], [2.415, 4.072, 10.179], [9.067, 2.102, 5.126], [6.222, 9.54, 10.796], [9.126, 8.83, 7.283], [9.863, 7.608, 14.286], [10.117, 4.784, 8.007], [3.852, 3.66, 6.294], [1.049, 8.034, 7.35], [5.171, 8.608, 9.953], [8.272, 7.332, 5.283], [5.706, 0.946, 7.852], [7.604, 2.262, 9.365], [0.173, 10.285, 8.416], [5.2, 6.271, 6.909], [8.322, 10.027, 5.088], [3.523, 3.583, 7.855], [0.647, 0.89, 9.465], [6.921, 3.657, 12.328], [6.723, 5.167, 12.819], [0.534, 7.136, 16.219], [2.605, 4.09, 5.382], [10.39, 8.672, 8.286], [3.711, 2.091, 12.429], [1.191, 5.542, 13.911], [8.91, 2.945, 10.106], [9.738, 8.313, 15.988], [0.82, 6.937, 14.58], [1.323, 4.971, 5.757], [8.034, 4.657, 5.479], [4.728, 7.453, 5.903], [4.507, 6.543, 8.356], [7.152, 0.854, 8.604], [3.943, 8.838, 6.199], [2.674, 7.94, 9.932], [4.949, 4.838, 6.205], [9.697, 4.323, 9.529], [9.481, 3.463, 7.303], [6.614, 1.457, 5.407], [8.233, 0.871, 7.385], [0.058, 4.29, 5.017], [7.255, 10.104, 9.619], [3.704, 6.788, 12.589], [4.021, 7.971, 9.033], [1.112, 4.947, 7.385], [1.286, 8.006, 5.737], [9.992, 1.722, 10.249], [3.889, 1.907, 9.821], [4.82, 10.1, 5.772], [6.773, 6.34, 7.17], [8.341, 3.427, 11.551], [0.078, 8.152, 9.817], [9.26, 3.594, 5.686], [5.319, 1.043, 6.262], [2.795, 2.924, 9.134], [2.176, 7.846, 14.521], [4.73, 1.846, 11.204], [9.29, 6.03, 7.368], [9.034, 8.709, 5.659], [0.013, 8.662, 5.009], [8.076, 6.075, 6.286], [2.578, 8.879, 5.349], [1.52, 6.485, 5.26], [8.101, 0.973, 5.762], [6.867, 8.713, 12.008], [2.906, 8.08, 13.024], [1.427, 8.733, 10.587], [1.438, 10.403, 10.576], [3.565, 8.89, 7.778], [4.25, 2.17, 5.866], [5.514, 0.441, 11.296], [9.971, 9.814, 15.367], [6.812, 5.397, 23.284], [8.246, 3.207, 17.417], [4.1, 5.634, 23.384], [3.686, 9.222, 19.507], [10.236, 8.769, 17.695], [3.126, 9.276, 21.398], [2.181, 0.119, 19.685], [4.216, 1.732, 23.424], [8.124, 0.283, 23.426], [2.398, 8.841, 17.833], [4.24, 3.567, 18.276], [1.158, 0.172, 17.919], [1.921, 2.13, 17.991], [6.881, 7.325, 22.598], [1.317, 3.59, 21.815], [5.178, 7.347, 23.817], [10.397, 3.514, 23.403], [5.354, 8.75, 18.195], [5.22, 0.089, 20.134], [1.025, 3.84, 18.357], [2.275, 0.44, 16.134], [0.465, 3.684, 14.49], [7.674, 10.153, 18.687], [10.11, 0.139, 19.514], [9.474, 9.105, 23.219], [7.412, 5.402, 16.963], [3.729, 5.336, 19.315], [0.21, 3.738, 16.551], [8.723, 1.707, 19.005], [7.94, 8.083, 23.991], [8.227, 6.207, 21.453], [9.09, 5.134, 22.978], [5.607, 1.981, 21.991], [3.543, 2.17, 16.604], [2.63, 2.141, 22.342], [4.81, 5.421, 21.569], [9.855, 3.433, 19.449], [2.245, 5.047, 22.821], [2.894, 0.023, 23.583], [8.399, 9.038, 21.509], [6.302, 3.903, 21.836], [6.907, 2.589, 13.582], [2.877, 7.173, 19.79], [0.328, 1.856, 21.372], [10.173, 6.794, 23.464], [4.089, 8.961, 23.053], [6.6, 7.29, 17.367], [9.095, 8.886, 19.523], [4.547, 3.682, 23.898], [5.408, 0.042, 23.544], [7.935, 3.321, 22.882], [7.147, 4.262, 19.981], [0.096, 7.358, 19.994], [8.904, 5.458, 19.739], [2.19, 4.187, 20.115], [9.301, 1.826, 22.761], [2.416, 3.022, 15.191], [0.122, 0.377, 23.371], [3.619, 9.485, 13.36], [6.274, 3.882, 17.915], [6.744, 0.141, 21.918], [1.194, 7.226, 18.266], [10.071, 1.825, 14.472], [2.793, 7.375, 23.279], [1.603, 0.245, 21.85], [8.198, 7.932, 16.22], [1.209, 6.852, 22.072], [5.714, 8.796, 21.651], [8.149, 1.405, 21.02], [10.417, 5.161, 21.366], [0.751, 8.821, 22.187], [7.992, 7.217, 19.006], [2.106, 0.996, 13.542], [1.232, 3.05, 12.792], [7.472, 0.815, 15.64], [6.657, 1.924, 18.674], [1.507, 8.366, 12.154], [2.233, 5.502, 17.894], [9.046, 4.609, 16.612], [4.663, 1.042, 14.965], [5.414, 5.865, 18.394], [9.172, 4.796, 14.886], [5.69, 7.574, 15.577], [5.682, 3.192, 11.342], [2.996, 4.521, 12.243], [5.577, 3.067, 16.151], [6.203, 1.88, 14.977], [4.067, 9.277, 15.8], [9.247, 0.888, 15.648], [5.975, 0.247, 18.574], [9.85, 1.136, 17.294], [10.01, 5.595, 18.02], [7.22, 7.173, 13.703], [4.554, 0.528, 17.554]]}, "structure_after_r2SCAN": {"cell_angstrom": [10.5, 10.5, 29.0], "elements": "O O O Si O O Si Si O O O O O O Si O O Si Si O O O Si O O Si Si Si Si O O O Si Si O O O O O O O O O Si O Si O O O O O O Si Si Si O Si O Si O Si O O Si O Si Si O O O O O O O Hf Hf O O O Hf O O O Hf O Hf Hf O O O O Hf O Hf O O Hf O Hf O Hf O O Hf O Hf O O O O O O Hf O O O O Hf Hf Hf O O O O O Hf O Hf O O O Hf Hf Hf O O Hf O Hf O O O O O Pm O O O O O Ge O O O O O Pm O Ge Pm Ge Ge O O Pm O", "tags": "0101010001001100011110011111000000101000011100110011001110000000111100112121111221111222211111112111122221221222211122112221111212112112212211211111111111111111111111", "positions_angstrom": [[1.491, 1.993, 8.631], [2.391, 4.041, 10.164], [9.067, 2.102, 5.126], [6.175, 9.523, 10.784], [9.126, 8.83, 7.283], [9.557, 7.29, 14.009], [10.117, 4.784, 8.007], [3.852, 3.66, 6.294], [1.049, 8.034, 7.35], [5.147, 8.585, 9.94], [8.272, 7.332, 5.283], [5.706, 0.946, 7.852], [7.595, 2.269, 9.346], [0.216, 10.27, 8.428], [5.2, 6.271, 6.909], [8.322, 10.027, 5.088], [3.523, 3.583, 7.855], [0.644, 0.895, 9.475], [6.828, 3.565, 12.252], [6.57, 5.054, 12.751], [0.145, 6.757, 15.958], [2.605, 4.09, 5.382], [10.39, 8.672, 8.286], [3.711, 2.098, 12.406], [0.882, 5.207, 13.676], [8.893, 2.937, 10.1], [9.374, 7.948, 15.717], [0.504, 6.605, 14.337], [1.323, 4.971, 5.757], [8.034, 4.657, 5.479], [4.728, 7.453, 5.903], [4.507, 6.543, 8.356], [7.152, 0.854, 8.604], [3.943, 8.838, 6.199], [2.641, 7.975, 9.926], [4.949, 4.838, 6.205], [9.68, 4.321, 9.535], [9.481, 3.463, 7.303], [6.614, 1.457, 5.407], [8.233, 0.871, 7.385], [0.058, 4.29, 5.017], [7.225, 10.12, 9.646], [3.405, 6.491, 12.455], [3.994, 7.96, 9.024], [1.112, 4.947, 7.385], [1.286, 8.006, 5.737], [9.961, 1.705, 10.22], [3.821, 1.834, 9.79], [4.82, 10.1, 5.772], [6.773, 6.34, 7.17], [8.312, 3.37, 11.572], [0.01, 8.124, 9.796], [9.26, 3.594, 5.686], [5.319, 1.043, 6.262], [2.784, 2.912, 9.113], [1.889, 7.491, 14.396], [4.694, 1.819, 11.145], [9.29, 6.03, 7.368], [9.034, 8.709, 5.659], [0.013, 8.662, 5.009], [8.076, 6.075, 6.286], [2.578, 8.879, 5.349], [1.52, 6.485, 5.26], [8.101, 0.973, 5.762], [6.793, 8.681, 11.996], [2.652, 7.79, 12.923], [1.351, 8.704, 10.558], [1.391, 10.382, 10.632], [3.565, 8.89, 7.778], [4.25, 2.17, 5.866], [5.416, 0.384, 11.317], [9.583, 9.461, 15.132], [6.314, 5.016, 22.971], [7.838, 2.837, 17.114], [3.602, 5.253, 23.071], [3.255, 8.882, 19.201], [9.827, 8.383, 17.42], [2.647, 8.926, 21.084], [1.734, -0.256, 19.35], [3.718, 1.35, 23.11], [7.626, -0.099, 23.113], [2.006, 8.48, 17.486], [3.841, 3.19, 18.04], [0.761, -0.178, 17.557], [1.514, 1.771, 17.719], [6.383, 6.943, 22.284], [0.82, 3.209, 21.501], [4.68, 6.966, 23.504], [9.9, 3.133, 23.09], [4.948, 8.399, 17.896], [4.815, -0.271, 19.84], [0.596, 3.471, 18.073], [1.907, 0.123, 15.814], [0.101, 3.314, 14.19], [7.265, 9.77, 18.375], [9.686, -0.223, 19.224], [8.976, 8.723, 22.906], [7.064, 5.05, 16.773], [3.308, 4.971, 19.014], [-0.167, 3.357, 16.257], [8.302, 1.335, 18.693], [7.442, 7.701, 23.677], [7.729, 5.826, 21.14], [8.592, 4.753, 22.664], [5.109, 1.6, 21.677], [3.17, 1.844, 16.382], [2.132, 1.759, 22.028], [4.312, 5.04, 21.256], [9.423, 3.054, 19.154], [1.748, 4.665, 22.508], [2.397, -0.358, 23.27], [7.901, 8.656, 21.195], [5.804, 3.521, 21.522], [6.683, 2.426, 13.454], [2.478, 6.831, 19.457], [-0.166, 1.478, 21.071], [9.675, 6.413, 23.15], [3.591, 8.58, 22.74], [6.183, 6.939, 17.055], [8.688, 8.53, 19.231], [4.049, 3.3, 23.585], [4.91, -0.34, 23.23], [7.437, 2.94, 22.569], [6.669, 3.883, 19.687], [-0.306, 6.99, 19.721], [8.417, 5.104, 19.412], [1.74, 3.851, 19.835], [8.803, 1.445, 22.447], [2.087, 2.707, 14.957], [-0.376, -0.005, 23.058], [3.391, 9.169, 13.295], [5.874, 3.523, 17.62], [6.246, -0.24, 21.604], [0.804, 6.856, 17.984], [9.703, 1.482, 14.184], [2.295, 6.993, 22.966], [1.105, -0.137, 21.537], [7.834, 7.529, 15.904], [0.712, 6.47, 21.759], [5.217, 8.414, 21.337], [7.668, 1.018, 20.712], [9.911, 4.777, 21.058], [0.254, 8.439, 21.873], [7.575, 6.878, 18.711], [2.123, 0.82, 13.344], [1.029, 2.701, 12.576], [7.077, 0.478, 15.337], [6.239, 1.538, 18.336], [1.29, 8.212, 12.084], [1.825, 5.123, 17.6], [8.676, 4.24, 16.322], [4.294, 0.712, 14.738], [4.964, 5.513, 18.031], [8.831, 4.474, 14.613], [5.327, 7.33, 15.295], [5.676, 3.121, 11.175], [2.727, 4.289, 12.257], [5.167, 2.749, 15.872], [5.832, 1.584, 14.685], [3.665, 8.964, 15.623], [8.854, 0.54, 15.33], [5.568, -0.137, 18.269], [9.44, 0.774, 16.995], [9.627, 5.23, 17.758], [6.984, 7.057, 13.542], [4.094, 0.146, 17.313]]}, "notes_on_the_results": {"known_limit": "Where our DFT code holds a lanthanide's 4f shell in the core, it uses pslibrary's PAW files with an added f projector. That projector was set by agreement with VASP, so a repeat in VASP isn't wholly independent. "}, "run_times": ["melt and quench of 2 cells with the learned potential PET-MAD, 64 runs (166 atoms): 2,229 to 7,440 s each on 4 vCPUs (AMD EPYC, Intel Xeon).", "r²SCAN relaxation in our DFT code, 127 runs (166 atoms): 146 to 2,264 s each on 16 vCPUs (AMD EPYC, Intel Xeon).", "HSE06 single point in our DFT code, 4 runs (166 atoms): 524 to 1,050 s each on 16 vCPUs (AMD EPYC, Intel Xeon)."]}